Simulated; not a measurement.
{"film": "amorphous Ga–Zn oxide (Ga:Zn = 5:1)", "defect": "one H in an oxygen vacancy", "method": "Plane-wave PAW DFT in VASP 6.6.1, with the potentials In_d, Ga_d_GW, Zn, O and H, at 450 eV, in a periodic amorphous cell of about 72 metal atoms, made self-consistent at the one k-point (¼, ¼, ¼). Each run begins with a rough one in PBEsol, which in a charged cell gives a BRMIX warning, as it starts from neutral atoms. Every run is a single point at a structure that r²SCAN relaxed in our DFT code, in a cell that a learned potential had quenched. A defect's structure is a minimum from a search about one site. It needn't be the lowest there, nor its charge the stable one. The cell has one defect for about 100 O, and a uniform background cancels any charge. Its O are matched to the perfect film's by the least movement, which also names any vacant site, and a distance from the defect is from the nearest of that site and its H. r²SCAN and LAK are meta-GGAs, and HSE06 is a screened hybrid. A quadrupole coupling, as NMR sees it, is C_Q = eQV_zz/h, where V_zz is the largest principal value in size of the electric field gradient at the nucleus, with the atoms at rest and no spin. η is that tensor's asymmetry, from 0 to 1, and near 1 the sign of C_Q means little. Q is 2.85783 for ²H, −25.58 for ¹⁷O, 772 for ¹¹⁵In, 107 for ⁷¹Ga and 122 for ⁶⁷Zn, in mb (Pyykkö, Mol. Phys. 116, 1328, 2018), the last good to 8%. The cores are frozen, so their polarisation is left out. The atoms described are any H, any hydroxyl's O, the nearest metal to any H on metal and, where electrons are trapped, the nearby metal or pair of metals whose spheres gain most s electrons in r²SCAN. Beside an H, those must also match the metals that hold the electrons in our DFT code. If that leaves no O or no metal, the most changed one is added, which is that within 4 Å whose 1s level the defect moves most, up or down. In, Ga and Zn count as bonded to O within 2.65, 2.35 and 2.5 Å, and to H within 2.45, 2.2 and 2.25, and H to O within 1.3.", "film's_making": "The film is modelled by 8 cubic, periodic and stoichiometric cells of 174 atoms, with no surface and no hydrogen of their own. A learned potential cooled each from a melt, at 10 K/ps from 1,900 to 700 K, at no pressure. r²SCAN relaxed the cells to zero pressure, though a cube keeps a shear stress of about 1 GPa, and aged them: it put a vacancy (neutral, and +2) or a proton at each O, or a hydride beside each metal atom, relaxed, undid that and relaxed again, and kept any form that was over 0.04 eV lower with no O–O or metal–metal bond. A wider search can still find lower ones. A sputtered or ALD film isn't made so, and its structure may differ.", "known_errors": "Against PySCF's r²SCAN with all electrons in 11 small molecules, the gradients at In, Ga and Zn were on average 10 to 12% too small with the usual potentials, and 2 to 4% with semicore ones, which free the next s and p shells. With either they were about 4% too small at O, and 3% too large at H. In four cells of amorphous InGaZnO₄, semicore potentials raised In's by 10%, Ga's by 9% and Zn's by 4%. No value here is corrected for that. In five defects' cells with the usual potentials, a cutoff of 600 eV or four k-points moved an element's in r²SCAN by under 1% on average. No larger cell was tried, and no second code has repeated a film.", "lab_check": "Against seven measured couplings of Zn, Ga and O in crystalline oxides and hydroxides, r²SCAN's median miss was 20%, which misses our bar of 15%, LAK's 20% and HSE06's 18%. r²SCAN's were 20 to 26% too small at three Ga, 43% at the one Zn, and up to 17% too large at three O. With semicore potentials, which we tried afterwards, its median miss was 18%. We found none at In or H, or in a film.", "series": "Quadrupole couplings: single H atoms in oxygen vacancies in amorphous Ga–Zn oxide (Ga:Zn = 5:1)", "cell": {"name": "cell 5, site 133", "atoms_with_no_defect": "Ga60 Zn12 O102", "side_Å": 12.83, "film's_density_g/cm³": 5.2}, "charge": "+1", "hydrogen_is": "H on metal", "metals_about_the_vacant_site_in_the_perfect_film": "Ga2Zn", "atoms_within_4_Å_of_the_defect_or_described_below,_by_their_numbers_in_this_cell,_xyz_in_Å": "the vacant site: -0.04 -0.41 0.20; H 173: 0.00 0.00 0.00; Ga 56: -0.72 1.23 0.63; Ga 4: 0.90 -1.37 -1.52; Zn 69: -0.72 -2.62 0.93; O 116: 0.76 -2.71 -0.24; O 97: -0.88 -1.08 -2.11; O 159: 1.57 0.97 1.84; O 111: -2.12 1.44 -0.70; O 96: 2.53 -0.65 -0.64; Ga 11: -1.65 0.56 -2.30; O 162: -1.51 0.93 2.30; Ga 43: 2.73 -0.29 1.18; O 91: 0.15 2.88 0.58; O 155: -0.53 -2.26 2.77; Ga 17: 1.99 2.55 0.96; O 121: -2.60 -2.62 0.40; O 123: 2.43 -1.77 2.20; O 172: 1.64 -0.35 -3.19; Zn 68: 2.57 -3.12 0.69; O 86: -0.60 1.58 -3.42; O 90: 3.05 2.32 -0.59; Ga 36: 1.16 -2.19 3.44", "nuclei": [{"nucleus": "²H of atom 173", "is": "an H on metal", "neighbours_(and_how_many_O_each_metal_has)": "Ga at 1.56 Å (3 O); nearest O at 2.53 and 2.61 Å", "C_Q_MHz": {"r²SCAN": 0.086, "LAK": 0.09, "HSE06": 0.087}, "η": {"r²SCAN": 0.03, "LAK": 0.04, "HSE06": 0.03}}, {"nucleus": "¹⁷O of atom 97", "is": "the most changed O within 4 Å", "neighbours_(and_how_many_O_each_metal_has)": "Ga at 1.82 Å (4 O), Ga at 1.89 Å (5 O), Zn at 2.02 Å (4 O)", "from_the_defect_Å": 2.53, "in_the_perfect_film": "Ga at 1.81 Å (4 O), Ga at 1.91 Å (5 O), Zn at 1.96 Å (4 O)", "moved_from_there_Å": 0.18, "in_the_perfect_film_in_r²SCAN": {"C_Q_MHz": 4.8, "η": 0.76}, "C_Q_MHz": {"r²SCAN": 5.0, "LAK": 4.72, "HSE06": 5.12}, "η": {"r²SCAN": 0.68, "LAK": 0.68, "HSE06": 0.7}}, {"nucleus": "⁷¹Ga of atom 56", "is": "the nearest metal to an H on metal", "neighbours": "O at 1.87, 1.87 and 1.95 Å; H at 1.56 Å; nearest metal Ga at 3.03 Å", "from_the_defect_Å": 1.56, "in_the_perfect_film": "O at 1.81, 1.88, 1.89 and 1.96 Å; nearest metal Ga at 3.03 Å", "moved_from_there_Å": 0.04, "in_the_perfect_film_in_r²SCAN": {"C_Q_MHz": -19.0, "η": 0.81}, "C_Q_MHz": {"r²SCAN": -23.0, "LAK": -22.8, "HSE06": -23.3}, "η": {"r²SCAN": 0.63, "LAK": 0.65, "HSE06": 0.63}}], "other_atoms_within_4_Å": {"columns": "the atom (and its neighbours), its distance from the defect in Å, C_Q in MHz in the perfect film in r²SCAN, the same here in r²SCAN, LAK and HSE06, and η here in r²SCAN", "rows": ["Ga 4 (5 O) 2.18 14.0 24.8 25.2 25.6 0.64", "Zn 69 (4 O) 2.42 18.0 39.6 40.5 40.2 0.30", "O 116 (GaZn2, was Ga2Zn2) 2.48 -3.16 3.68 3.47 3.82 0.38", "O 159 (Ga2Zn) 2.61 3.60 3.34 3.17 3.43 0.64", "O 111 (Ga3) 2.66 5.84 5.48 5.04 5.73 0.33", "O 96 (Ga3) 2.69 5.72 5.98 5.69 6.13 0.32", "Ga 11 (4 O) 2.88 17.5 17.2 17.2 17.8 0.25", "O 162 (Ga3) 2.90 5.85 6.10 5.74 6.27 0.28", "Ga 43 (4 O) 2.93 19.1 14.3 14.2 14.8 0.34", "O 91 (Ga3) 2.94 6.08 5.91 5.42 6.16 0.19", "O 155 (GaZn2) 3.21 5.00 4.92 4.50 5.09 0.48", "Ga 17 (4 O) 3.37 -24.5 -23.2 -23.1 -24.2 0.66", "O 121 (Ga2Zn) 3.39 5.73 5.87 5.44 6.08 0.26", "O 123 (Ga2Zn) 3.45 -5.32 -5.37 -5.10 -5.57 0.76", "O 172 (Ga3) 3.60 4.49 5.83 5.58 5.95 0.67", "Zn 68 (4 O) 3.79 -26.0 -19.8 -20.1 -20.7 0.05", "O 86 (Ga3) 3.82 4.39 4.42 4.18 4.52 0.41", "O 90 (Ga3) 3.88 5.57 6.04 5.66 6.24 0.12", "Ga 36 (4 O) 3.88 9.8 -10.4 -10.5 -11.0 0.93"]}, "run_times": ["r²SCAN ground state, with core levels and field gradients, in VASP, 2 runs (174 atoms): 496 to 602 s each on 16 vCPUs (AMD EPYC, Intel Xeon).", "LAK ground state, with core levels and field gradients, in VASP (174 atoms): 610 s on 16 vCPUs (Intel Xeon).", "HSE06 ground state, with core levels and field gradients, in VASP (174 atoms): 3,653 s on 16 vCPUs (AMD EPYC)."]}